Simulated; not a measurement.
{"molecule": "WH2F", "what": "How fluorodihydridotungsten ionises, takes up an electron and breaks into ions, in the gas", "formula": "H2FW", "about": "Each species is calculated as one molecule in vacuum, in its lowest form found. Molecules are chosen to fill series, and some have never been made.", "series": ["The ions of MH2F, in the gas", "The ions of WH2X, in the gas", "The ions of WHₙF, in the gas", "The ions of WH₃₋ₙFₙ, in the gas", "The ions of WH2Fₙ, in the gas", "Ions by the loss of H from MH2F, in the gas", "Ions by the loss of H from WH2X, in the gas", "Ions by the loss of H from WH₃₋ₙFₙ, in the gas", "Ions by the loss of H from WH2Fₙ, in the gas", "Ions by the loss of F from MH2F, in the gas", "Ions by the loss of X from WH2X, in the gas", "Ions by the loss of F from WHₙF, in the gas", "Ions by the loss of F from WH₃₋ₙFₙ, in the gas", "Ions by the loss of F from WH2Fₙ, in the gas"], "method": {"program": "PySCF 2.15.1, with density fitting. Our own code converges most of its orbitals, by direct minimisation, moves the atoms, and does some of its sums in a faster order.", "structures": "Relaxed in ωB97X-D3(BJ) and def2-TZVP (def2-SVP on C and H past 12 atoms), with core potentials beyond Kr, and with diffuse s and p functions for an anion. Differences of its forces gave the harmonic vibrations. Hirshfeld's charges and spins rest on spherical, spin-restricted Hartree–Fock atoms in their ground configurations, with fractional fillings.", "search": "A neutral's shapes, conformers and spins were searched with the learned potential OrbMol-v2, and then with DFT. Each ion was relaxed in its likely spins, first in def2-SVP, from the neutral's structure, from forms that the potential proposed and, with up to 8 atoms, from stretched and bent ones. It's the lowest form that any start reached, even if its bonds changed. Other isomers weren't searched for, and may lie lower.", "energies": "Differences of single points on those structures, with all electrons and scalar relativity (X2C), in x2c-TZVPPall with diffuse s, p and d functions (on H, x2c-TZVPall with a diffuse s). Each electronic state is the lowest found in ωB97X-D3(BJ), and the other methods start from it. Open shells are unrestricted, and so is a singlet where that was found to lower it. The main method is ωB97M-V, whose VV10 term is added after convergence, and B2GP-PLYP is a double hybrid. Each species has the spin that is lowest in ωB97M-V, unless all three other functionals put another lower. PBE0, and r²SCAN more so, tend to spread a hole or an extra electron too widely, which makes such ions too stable. An anion counts only if it holds its electron, in ωB97M-V and at its own structure, since the energy of one that doesn't depends on the basis.", "CCSD(T)": "On BHandHLYP's determinant of the same state, in x2c-QZVPPall with diffuse s to f functions (on H, x2c-TZVPPall with diffuse s and p). The empty orbitals are cut to the natural ones with fillings over about 10⁻⁴, and MP2 adds the rest. The valence is correlated, with the outer core of groups 1 to 12 and the filled d shell of groups 13 and 14. It isn't extrapolated to a complete basis.", "shared_terms": "Every method's value includes the same spin–orbit shift, from two-component X2C with Boettger's screening, in a split-valence basis, with 30% exact and 70% non-collinear Slater exchange, whose spin part is scaled where a transition metal's spin would otherwise change. In tests that scaling itself lowered a state by up to 0.14 eV (2% of an ionisation energy), and which states had it isn't recorded. The shift can also miss much of a degenerate level's lowering, which matters most in small radicals of heavy metals. Adiabatic values and thresholds are for 0 K, with the same unscaled zero-point energies. Vertical ones have none. An affinity is positive where the anion lies below the neutral."}, "checks_against_measurements": ["On 24 measured vertical ionisation energies of transition metals' compounds (d⁰ and d¹⁰ halides and oxides, metallocenes and two carbonyls), ωB97M-V is off by a mean of 0.22 eV (2.3%), which passes the limit of 5% that was set beforehand, as do its trends. It had no case like this one, so this counts as unchecked.", "On 23 measured adiabatic ionisation energies of transition metals' compounds (small oxides, carbonyls, Cp compounds and three monofluorides), ωB97M-V is off by a mean of 0.22 eV (2.9%), which passes the limit of 5% that was set beforehand, as do its trends. It had no case like this one, so this counts as unchecked.", "On 36 measured adiabatic electron affinities of transition metals' compounds (mostly oxides and carbonyls, with only two halides), ωB97M-V is off by a mean of 0.20 eV (9.8%), which passes the limit of 12% that was set beforehand, as do its trends. It had no case like this one, so this counts as unchecked.", "On 14 measured vertical detachment energies (two thirds of them of metal halides' closed-shell anions), ωB97M-V is off by a mean of 0.13 eV (2.7%), but that is too few to judge. It gave no value for 1 more. Its mean signed error is -2.0%, and its largest is 0.22 eV. Its differences between related molecules are 17% off, and 5 of the 5 that are clearly not zero have the right sign. The other methods' mean errors are PBE0-D3(BJ) 11.1% on 14, r²SCAN-D4 15.0% on 14, B2GP-PLYP-D3(BJ) 5.4% on 14, CCSD(T) 1.2% on 14.", "On 16 measured thresholds of dissociative ionisation (of halomethanes, three hydrides and three carbonyls), ωB97M-V is off by a mean of 0.25 eV (2.1%), which passes the limit of 3% that was set beforehand, as do its trends. It had no case like this one, so this counts as unchecked.", "Vertical affinities and the other thresholds have no check of their own."], "check_of_the_search": "120 of these molecules, of up to 25 atoms, were drawn at random and calculated again from other starts, with twice the search. Of 63 main-group ones, 59 kept their ionisation energies and adiabatic affinity within 0.05 eV (about 0.5% of an ionisation energy), and in 1 a value changed by over 0.2 eV or only one search found the ion. Of 57 with a transition metal, 54 kept their ionisation energies and adiabatic affinity within 0.05 eV (about 0.5% of an ionisation energy), and in none a value changed by over 0.2 eV or only one search found the ion.", "check_in_a_second_code": "Psi4 1.11 repeated ωB97M-V's single points for 56 small molecules drawn at random, from its own first guess and with no search for the electronic state. Of 99 adiabatic ionisation energies and affinities, 88 agree within 0.02 eV (about 0.2% of an ionisation energy, or 1% of an affinity), and 9 differ by over 0.1 eV. In 8 of those Psi4's total energies are the higher, as they would be if it stopped in a higher state. The median difference is 0.3 meV. ", "doubts": ["Some of these results are doubtful; see the notes after them."], "ionisation": {"vertical_ionisation_energy": {"eV": {"ωB97M-V": 8.71, "PBE0-D3(BJ)": 8.77, "r²SCAN-D4": 8.74, "B2GP-PLYP-D3(BJ)": 8.67, "CCSD(T)": 8.7}, "agreement": "They agree on its sign, and span 0.10 eV (1% of ωB97M-V's).", "of_which_eV": {"spin–orbit": -0.05}}, "adiabatic_ionisation_energy": {"eV": {"ωB97M-V": 8.51, "PBE0-D3(BJ)": 8.54, "r²SCAN-D4": 8.51, "B2GP-PLYP-D3(BJ)": 8.46, "CCSD(T)": 8.51}, "agreement": "They agree on its sign, and span 0.08 eV (1% of ωB97M-V's).", "of_which_eV": {"zero-point": 0.03, "spin–orbit": -0.06}}, "the_ion's_relaxation_from_the_neutral's_structure_in_ωB97M-V_eV": -0.22, "the_orbital_that_is_emptied_in_ωB97M-V": {"percent_on": {"W 5d": 83, "F 2p": 9, "beyond the free atoms' filled and partly filled shells": 5}, "rms_radius_Å": 1.3, "without_that_electron_it_is_a": "triplet"}}, "attachment": {"vertical_electron_affinity": {"eV": {"ωB97M-V": 0.54, "PBE0-D3(BJ)": 0.61, "r²SCAN-D4": 0.63, "B2GP-PLYP-D3(BJ)": 0.51, "CCSD(T)": 0.62}, "agreement": "They agree on its sign, and span 0.12 eV (22% of ωB97M-V's).", "of_which_eV": {"spin–orbit": 0.0}}, "adiabatic_electron_affinity": {"eV": {"ωB97M-V": 1.0, "PBE0-D3(BJ)": 1.05, "r²SCAN-D4": 1.01, "B2GP-PLYP-D3(BJ)": 0.97, "CCSD(T)": 1.1}, "agreement": "They agree on its sign, and span 0.13 eV (13% of ωB97M-V's).", "of_which_eV": {"zero-point": 0.06, "spin–orbit": -0.05}}, "anion's_vertical_detachment_energy": {"eV": {"ωB97M-V": 1.69, "PBE0-D3(BJ)": 1.77, "r²SCAN-D4": 1.78, "B2GP-PLYP-D3(BJ)": 1.66, "CCSD(T)": 1.73}, "agreement": "They agree on its sign, and span 0.12 eV (7% of ωB97M-V's).", "of_which_eV": {"spin–orbit": -0.06}}, "the_ion's_relaxation_from_the_neutral's_structure_in_ωB97M-V_eV": -0.45, "the_extra_electron's_orbital_in_the_relaxed_anion_in_ωB97M-V": {"percent_on": {"W 5d": 74, "H 1s": 9, "W 6s": 9, "beyond the free atoms' filled and partly filled shells": 5}, "rms_radius_Å": 1.6, "without_that_electron_it_is_a": "quartet"}}, "breaking": {"a_threshold_is": "The least energy that an electron has to bring, for two parts at rest in their lowest forms. An ion can appear later than that, since no barrier or rate of breaking is calculated, and attachment happens only at the molecule's resonances, which aren't calculated either. A negative threshold means that the step gives out energy. To break a bond into neutrals or an ion pair, an electron usually has to excite the molecule first, which can take several eV more than the energy given. Only the breaks that are listed were calculated, and another, such as one within a ligand or the loss of H2 or HX, may need less.", "breaks": [{"parts": [{"species": "WHF", "name": "fluorohydridotungsten", "spins": {"WHF": "quintet", "WHF⁺": "quartet", "WHF⁻": "quartet"}, "in_ωB97M-V_eV": {"adiabatic ionisation energy": 8.26, "adiabatic electron affinity": 1.25}}, {"species": "H", "name": "hydrogen atom", "spins": {"H": "doublet", "H⁺": "singlet", "H⁻": "singlet"}, "in_ωB97M-V_eV": {"adiabatic ionisation energy": 13.45, "adiabatic electron affinity": 0.76}}], "thresholds": [{"bond dissociation energy at 0 K": "WH2F → WHF + H", "eV": {"ωB97M-V": 3.07, "PBE0-D3(BJ)": 2.94, "r²SCAN-D4": 3.02, "B2GP-PLYP-D3(BJ)": 3.0, "CCSD(T)": 3.01}, "agreement": "They agree on its sign, and span 0.13 eV (4% of ωB97M-V's).", "of_which_eV": {"zero-point": -0.18, "spin–orbit": 0.01}}, {"dissociative ionisation": "e⁻ + WH2F → WHF⁺ + H + 2 e⁻", "eV": {"ωB97M-V": 11.33, "PBE0-D3(BJ)": 11.29, "r²SCAN-D4": 11.35, "B2GP-PLYP-D3(BJ)": 11.24, "CCSD(T)": 11.31}, "agreement": "They agree on its sign, and span 0.11 eV (1% of ωB97M-V's).", "of_which_eV": {"zero-point": -0.16, "spin–orbit": -0.05}, "dissociation_energy_of_WH2F⁺_into_these_in_ωB97M-V_eV": 2.83}, {"dissociative ionisation": "e⁻ + WH2F → WHF + H⁺ + 2 e⁻", "eV": {"ωB97M-V": 16.52, "PBE0-D3(BJ)": 16.58, "r²SCAN-D4": 16.63, "B2GP-PLYP-D3(BJ)": 16.58, "CCSD(T)": 16.61}, "agreement": "They agree on its sign, and span 0.11 eV (1% of ωB97M-V's).", "of_which_eV": {"zero-point": -0.18, "spin–orbit": 0.01}, "dissociation_energy_of_WH2F⁺_into_these_in_ωB97M-V_eV": 8.01}, {"dissociative attachment": "e⁻ + WH2F → WHF⁻ + H", "eV": {"ωB97M-V": 1.82, "PBE0-D3(BJ)": 1.94, "r²SCAN-D4": 2.09, "B2GP-PLYP-D3(BJ)": 1.88, "CCSD(T)": 1.76}, "agreement": "They agree on its sign, and span 0.33 eV (18% of ωB97M-V's).", "of_which_eV": {"zero-point": -0.21, "spin–orbit": -0.19}, "dissociation_energy_of_WH2F⁻_into_these_in_ωB97M-V_eV": 2.82}, {"dissociative attachment": "e⁻ + WH2F → WHF + H⁻", "eV": {"ωB97M-V": 2.31, "PBE0-D3(BJ)": 2.36, "r²SCAN-D4": 2.34, "B2GP-PLYP-D3(BJ)": 2.49, "CCSD(T)": 2.29}, "agreement": "They agree on its sign, and span 0.20 eV (9% of ωB97M-V's).", "of_which_eV": {"zero-point": -0.18, "spin–orbit": 0.01}, "dissociation_energy_of_WH2F⁻_into_these_in_ωB97M-V_eV": 3.31}, {"ion pair": "e⁻ + WH2F → WHF⁺ + H⁻ + e⁻", "eV": {"ωB97M-V": 10.57, "PBE0-D3(BJ)": 10.71, "r²SCAN-D4": 10.67, "B2GP-PLYP-D3(BJ)": 10.73, "CCSD(T)": 10.59}, "agreement": "They agree on its sign, and span 0.16 eV (2% of ωB97M-V's).", "of_which_eV": {"zero-point": -0.16, "spin–orbit": -0.05}}]}, {"parts": [{"species": "WH2", "name": "tungsten dihydride", "spins": {"WH2": "quintet", "WH2⁺": "sextet", "WH2⁻": "sextet"}, "in_ωB97M-V_eV": {"adiabatic ionisation energy, to WH2⁺ (rearranged)": 8.31, "adiabatic electron affinity": 0.74}, "notes": ["WH2⁺ has 1 new H–H contact at a bonding distance (0.80 Å).", "In the search's def2-SVP, the lowest form with the neutral's bonds is a quartet 0.1 eV higher, which may not be a minimum."]}, {"species": "F", "name": "fluorine atom", "spins": {"F": "doublet", "F⁺": "triplet", "F⁻": "singlet"}, "in_ωB97M-V_eV": {"adiabatic ionisation energy": 17.43, "adiabatic electron affinity": 3.34}}], "thresholds": [{"bond dissociation energy at 0 K": "WH2F → WH2 + F", "eV": {"ωB97M-V": 5.87, "PBE0-D3(BJ)": 5.67, "r²SCAN-D4": 5.86, "B2GP-PLYP-D3(BJ)": 5.85, "CCSD(T)": 5.79}, "agreement": "They agree on its sign, and span 0.20 eV (3% of ωB97M-V's).", "of_which_eV": {"zero-point": -0.09, "spin–orbit": 0.04}}, {"dissociative ionisation": "e⁻ + WH2F → WH2⁺ (rearranged) + F + 2 e⁻", "eV": {"ωB97M-V": 14.18, "PBE0-D3(BJ)": 14.01, "r²SCAN-D4": 14.28, "B2GP-PLYP-D3(BJ)": 14.12, "CCSD(T)": 13.98}, "agreement": "They agree on its sign, and span 0.30 eV (2% of ωB97M-V's).", "of_which_eV": {"zero-point": 0.0, "spin–orbit": 0.07}, "dissociation_energy_of_WH2F⁺_into_these_in_ωB97M-V_eV": 5.67}, {"dissociative ionisation": "e⁻ + WH2F → WH2 + F⁺ + 2 e⁻", "eV": {"ωB97M-V": 23.3, "PBE0-D3(BJ)": 23.1, "r²SCAN-D4": 23.38, "B2GP-PLYP-D3(BJ)": 23.22, "CCSD(T)": 23.11}, "agreement": "They agree on its sign, and span 0.28 eV (1% of ωB97M-V's).", "of_which_eV": {"zero-point": -0.09, "spin–orbit": 0.05}, "dissociation_energy_of_WH2F⁺_into_these_in_ωB97M-V_eV": 14.79}, {"dissociative attachment": "e⁻ + WH2F → WH2⁻ + F", "eV": {"ωB97M-V": 5.13, "PBE0-D3(BJ)": 4.92, "r²SCAN-D4": 5.14, "B2GP-PLYP-D3(BJ)": 5.22, "CCSD(T)": 4.99}, "agreement": "They agree on its sign, and span 0.30 eV (6% of ωB97M-V's).", "of_which_eV": {"zero-point": -0.18, "spin–orbit": 0.09}, "dissociation_energy_of_WH2F⁻_into_these_in_ωB97M-V_eV": 6.13}, {"dissociative attachment": "e⁻ + WH2F → WH2 + F⁻", "eV": {"ωB97M-V": 2.53, "PBE0-D3(BJ)": 2.45, "r²SCAN-D4": 2.57, "B2GP-PLYP-D3(BJ)": 2.5, "CCSD(T)": 2.44}, "agreement": "They agree on its sign, and span 0.13 eV (5% of ωB97M-V's).", "of_which_eV": {"zero-point": -0.09, "spin–orbit": 0.05}, "dissociation_energy_of_WH2F⁻_into_these_in_ωB97M-V_eV": 3.54}, {"ion pair": "e⁻ + WH2F → WH2⁺ (rearranged) + F⁻ + e⁻", "eV": {"ωB97M-V": 10.84, "PBE0-D3(BJ)": 10.79, "r²SCAN-D4": 10.99, "B2GP-PLYP-D3(BJ)": 10.77, "CCSD(T)": 10.64}, "agreement": "They agree on its sign, and span 0.35 eV (3% of ωB97M-V's).", "of_which_eV": {"zero-point": 0.0, "spin–orbit": 0.08}}]}], "notes": ["In ωB97M-V the lowest dissociative ionisation here is e⁻ + WH2F → WHF⁺ + H + 2 e⁻, at 11.33 eV. It's the lowest in the other methods too.", "In ωB97M-V the lowest dissociative attachment here is e⁻ + WH2F → WHF⁻ + H, at 1.82 eV. It's the lowest in the other methods too."]}, "structures": [{"species": "WH2F", "spin": "quartet", "⟨S²⟩_in_ωB97M-V": 3.76, "spins_relaxed": ["doublet", "quartet"], "electronic_energies_of_other_low_spins_over_this_one_eV": {"doublet": {"ωB97M-V": 0.48, "PBE0-D3(BJ)": 0.56, "r²SCAN-D4": 0.42, "B2GP-PLYP-D3(BJ)": 0.51, "note": "This is a mixture of spins (⟨S²⟩ is 1.58 in ωB97M-V), so the pure doublet's gap may differ much."}}, "starts_relaxed": {"by the learned potential": 22, "by DFT": 10}, "in_ωB97X-D3(BJ)": {"parts": [{"part": "W", "count": 1, "Hirshfeld_charge_e": 0.46, "Hirshfeld_spin": 2.86}, {"part": "H", "count": 2, "distances_Å": {"W–H": 1.718}, "Hirshfeld_charge_e": -0.12, "Hirshfeld_spin": 0.03}, {"part": "F", "count": 1, "distances_Å": {"W–F": 1.867}, "Hirshfeld_charge_e": -0.23, "Hirshfeld_spin": 0.08}], "angles_degrees": {"F–W–H": [118], "H–W–H": [112]}, "zero_point_energy_eV": 0.375, "harmonic_wavenumbers_cm⁻¹": "262 461 636 710 1980 1995", "atoms_Å": "W 0.000 0.000 0.000; H -0.298 1.107 -1.279; H -1.123 0.197 1.285; F 1.774 -0.394 0.428"}}, {"species": "WH2F⁺", "spin": "triplet", "⟨S²⟩_in_ωB97M-V": 2.01, "spins_relaxed": ["singlet", "triplet", "quintet"], "electronic_energies_of_other_low_spins_over_this_one_eV": {"singlet": {"ωB97M-V": 0.35, "PBE0-D3(BJ)": 0.4, "r²SCAN-D4": 0.31, "B2GP-PLYP-D3(BJ)": 0.37, "note": "This is a mixture of spins (⟨S²⟩ is 1.00 in ωB97M-V), so the pure singlet's gap may differ much. It's probably about twice as large."}}, "starts_relaxed": {"by the learned potential": 44, "by DFT": 17}, "in_ωB97X-D3(BJ)": {"parts": [{"part": "W", "count": 1, "Hirshfeld_charge_e": 1.08, "Hirshfeld_spin": 1.99}, {"part": "H", "count": 2, "distances_Å": {"W–H": 1.689}, "Hirshfeld_charge_e": -0.02, "Hirshfeld_spin": 0.01}, {"part": "F", "count": 1, "distances_Å": {"W–F": 1.772}, "Hirshfeld_charge_e": -0.05, "Hirshfeld_spin": 0.0}], "angles_degrees": {"F–W–H": [120], "H–W–H": [119]}, "zero_point_energy_eV": 0.405, "harmonic_wavenumbers_cm⁻¹": "66 517 797 939 2108 2112", "atoms_Å": "W 0.000 0.000 0.000; H -0.325 0.821 -1.440; H -1.187 -0.036 1.200; F 1.647 -0.543 0.362"}}, {"species": "WH2F⁻", "spin": "quintet", "⟨S²⟩_in_ωB97M-V": 6.01, "spins_relaxed": ["singlet", "triplet", "quintet"], "electronic_energies_of_other_low_spins_over_this_one_eV": {"triplet": {"ωB97M-V": 0.2, "PBE0-D3(BJ)": 0.41, "r²SCAN-D4": 0.34, "B2GP-PLYP-D3(BJ)": 0.25}, "singlet": {"ωB97M-V": 0.55, "PBE0-D3(BJ)": 0.72, "r²SCAN-D4": 0.52, "B2GP-PLYP-D3(BJ)": 0.52, "note": "This is a mixture of spins (⟨S²⟩ is 1.04 in ωB97M-V), so the pure singlet's gap may differ much."}}, "starts_relaxed": {"by the learned potential": 60, "by DFT": 24}, "in_ωB97X-D3(BJ)": {"parts": [{"part": "W", "count": 1, "Hirshfeld_charge_e": -0.16, "Hirshfeld_spin": 3.76}, {"part": "H", "count": 2, "distances_Å": {"W–H": 1.781}, "Hirshfeld_charge_e": -0.23, "Hirshfeld_spin": 0.08}, {"part": "F", "count": 1, "distances_Å": {"W–F": 2.006}, "Hirshfeld_charge_e": -0.38, "Hirshfeld_spin": 0.08}], "angles_degrees": {"F–W–H": [137], "H–W–H": [86]}, "zero_point_energy_eV": 0.314, "harmonic_wavenumbers_cm⁻¹": "268 300 482 640 1656 1722", "atoms_Å": "W 0.000 0.000 0.000; H -0.418 0.471 -1.666; H 1.615 0.666 -0.350; F -0.922 -0.877 1.550"}}], "notes_on_the_results": {"doubts": ["The methods disagree on the spin of WHF⁻: the sextet is lower in PBE0-D3(BJ) and r²SCAN-D4, by up to 0.13 eV. The relaxed WHF⁻ is taken as the quartet in every method."]}, "run_times": ["search over shapes, conformers and spins, with the learned potential OrbMol-v2, 3 runs (3 to 4 atoms): 12 to 14 s each on 4 vCPUs (AMD EPYC, Intel Xeon).", "ωB97X-D3(BJ) relaxations of a neutral species, with its vibrations, and its single points in four functionals and with spin–orbit coupling, and its ions at that structure, its Hartree–Fock orbitals and its dipole in small fields, in PySCF, 5 runs (1 to 4 atoms): 6 to 395 s each on 4 vCPUs (AMD EPYC).", "CCSD(T) in a quadruple-zeta basis, in PySCF, 6 runs (3 to 4 atoms): 70 to 288 s each on 8 vCPUs (AMD EPYC).", "search over the ions' shapes, conformers and spins, with the learned potential OrbMol-v2, 3 runs (3 to 4 atoms): 19 to 37 s each on 4 vCPUs (AMD EPYC).", "ωB97X-D3(BJ) relaxations of a cation, with its vibrations, and its single points in four functionals and with spin–orbit coupling, in PySCF, 5 runs (1 to 4 atoms): 4 to 276 s each on 4 vCPUs (AMD EPYC, Intel Xeon).", "ωB97X-D3(BJ) relaxations of an anion, with its vibrations, and its single points in four functionals and with spin–orbit coupling, in PySCF, 5 runs (1 to 4 atoms): 4 to 552 s each on 4 vCPUs (AMD EPYC).", "CCSD(T) in a quadruple-zeta basis, in PySCF, 9 runs (1 to 3 atoms): 4 to 121 s each on 4 vCPUs (AMD EPYC, Intel Xeon)."]}